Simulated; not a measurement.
{"material": "amorphous In₁₃S₆₆Te₂₁", "family": "selector and phase-change alloys", "design": {"base": "S", "second": "Te", "second_percent": 21, "third": "In", "third_percent": 13, "fourth": null, "fourth_percent": 0}, "nominal_atomic_percent": {"In": 13.0, "S": 66.0, "Te": 21.0}, "method": "One cell of this glass, which learned potentials quenched from the melt and DFT then relaxed. One cell's values scatter about the glass's. The melts were cooled under a load, which was chosen to bring six trial glasses near their measured densities. So fast a quench leaves more disorder than a real glass has, and the composition may really crystallise or unmix. VASP then calculated the cells in r²SCAN+rVV10 at one k-point, without spin. A cell counts as relaxed if no force is over 0.15 eV/Å. A learned potential proposes how the ions follow a strain or a field, and directions in which it slides are pinned. That can leave one cell's modulus a fifth too high. The moduli are Voigt's averages, an upper bound. Neighbours are counted within 0.4 Å of the sum of their covalent radii but not across four-membered rings, and their means are over the atoms. The mean bond length averages each kind of bond's median. The formation energy is from the elements' crystals and molecules, whose runs had their own cutoff and k-meshes, with no correction. The electrons' responses are plain r²SCAN's. The spectrum is of independent electrons on a finer mesh, with the empty bands raised by HSE06's shift. Tauc's line is fitted where α is 100,000 to 400,000 per cm. The index is at 1550 nm, from that spectrum alone. The index leaves out the defects' absorption, below the Tauc gap or under 0.25 eV in r²SCAN. A nearly gapless cell's index can be a fifth from the others'.", "check_against_measurements": {"summary": "Against measurements on chalcogenide films and glasses, this method's mean error, and its root-mean-square error in a change, were: density 3% low and 4% (32 cases, and 1 with no value); Young's modulus 14% low and 20% (32 cases); index 7% high and 11% (18 cases); dielectric constant κ 4% high and 24% (8 cases, and 2 with no value); Tauc gap 22% low and 29% (27 cases). Over amorphous materials of all sorts, they were 1% high and 2% for 50 bond lengths, and 1% high and 13% for 53 coordination numbers. Between like materials the Tauc gap did no better than predicting no change. There were too few cases to judge dielectric constant κ. No formation energy or thermal conductivity was compared.", "properties": {"density": {"bar": "met", "least_change_taken_as_resolved": "10%"}, "Young's modulus": {"bar": "missed, with an error in a change of 20%, against a bar of 13% and 44% for predicting no change", "least_change_taken_as_resolved": "22%"}, "refractive index": {"bar": "missed, with an error in a change of 11%, against a bar of 3.5% and 22% for predicting no change", "least_change_taken_as_resolved": "13%"}, "mean bond length": {"bar": "missed, with an error in a change of 2.7% among films, against a bar of 2% and 22% for predicting no change", "least_change_taken_as_resolved": "4%"}, "mean coordination number": {"bar": "missed, with an error in a change of 13% (15% among films), against a bar of 10% and 69% for predicting no change", "least_change_taken_as_resolved": "17%"}}, "failed": {"Tauc gap, between like materials": "an error in a change of 29%, against a bar of 9% and 24% for predicting no change"}}, "atoms_in_the_cell": {"In": 12, "S": 65, "Te": 21}, "density_g_per_cm3": 3.781, "youngs_modulus_gpa": 19.939, "mean_coordination": 2.612, "mean_bond_length_angstrom": 2.455, "formation_energy_ev_per_atom": -0.081, "bulk_modulus_gpa": 18.911, "shear_modulus_gpa": 7.528, "failures": [], "structure_from_the_learned_potential": {"cubic_cell_side_angstrom": 13.885, "positions_angstrom": {"In": [[2.28, 12.381, 9.665], [8.622, 8.149, 10.716], [7.275, 8.351, 7.12], [12.589, 12.495, 8.672], [4.789, 9.661, 9.489], [1.328, 9.938, 6.481], [11.286, 11.485, 5.635], [6.034, 1.158, 10.202], [0.005, 11.625, 2.958], [6.103, 5.485, 8.964], [8.828, 11.489, 8.841], [0.995, 13.677, 5.745]], "S": [[6.691, 10.704, 7.863], [4.931, 13.722, 3.304], [3.517, 5.077, 13.088], [2.828, 9.014, 11.217], [7.125, 13.505, 6.134], [10.407, 12.984, 7.574], [12.645, 12.647, 11.095], [13.276, 8.653, 0.149], [12.876, 4.733, 10.581], [9.661, 7.107, 12.742], [10.75, 1.108, 12.411], [12.922, 10.388, 7.406], [9.596, 9.318, 6.088], [8.047, 2.461, 7.602], [8.437, 6.722, 8.631], [2.227, 3.978, 2.754], [1.771, 5.692, 8.155], [2.18, 6.035, 1.98], [12.678, 13.387, 4.635], [8.103, 13.636, 10.222], [10.914, 5.066, 2.364], [4.957, 7.575, 8.01], [6.446, 9.185, 11.393], [5.197, 13.349, 0.032], [11.038, 2.64, 8.945], [12.679, 7.292, 1.489], [3.096, 2.146, 11.822], [11.85, 12.695, 1.782], [3.183, 10.863, 7.875], [5.981, 3.09, 2.562], [8.214, 5.011, 1.314], [5.115, 2.268, 12.191], [1.939, 11.688, 4.698], [12.508, 9.682, 4.116], [6.249, 13.25, 1.735], [2.004, 2.761, 1.193], [1.245, 10.319, 10.99], [9.348, 11.755, 3.972], [10.162, 9.996, 10.162], [0.724, 13.861, 8.174], [5.388, 4.174, 4.218], [4.558, 12.172, 10.893], [10.424, 3.558, 3.549], [11.463, 11.755, 0.019], [1.78, 8.137, 4.852], [6.479, 5.542, 11.478], [8.843, 9.811, 4.227], [2.594, 3.124, 10.145], [6.284, 4.353, 0.986], [4.7, 8.577, 2.458], [1.8, 5.855, 0.027], [4.307, 4.296, 7.516], [10.924, 4.336, 10.192], [9.804, 0.697, 4.586], [1.588, 2.1, 5.216], [10.531, 9.979, 0.28], [4.329, 0.564, 8.572], [8.497, 10.245, 0.456], [1.534, 13.353, 1.545], [7.471, 3.21, 9.431], [7.751, 1.037, 4.831], [3.982, 10.458, 2.129], [13.392, 3.294, 11.963], [7.206, 7.303, 4.785], [9.982, 3.211, 7.328]], "Te": [[10.934, 8.207, 3.043], [1.248, 11.796, 13.388], [12.149, 6.423, 6.769], [2.55, 5.613, 10.529], [8.248, 7.614, 0.714], [1.475, 9.542, 1.382], [0.194, 7.481, 8.419], [9.699, 3.123, 13.517], [13.781, 1.385, 1.216], [8.979, 13.413, 12.475], [12.316, 4.154, 0.142], [4.218, 8.011, 4.825], [5.37, 12.111, 4.977], [7.358, 4.998, 5.406], [13.81, 5.406, 4.818], [0.721, 0.142, 11.503], [4.301, 11.131, 13.117], [4.773, 2.112, 6.749], [13.111, 2.754, 4.981], [9.883, 1.501, 2.221], [5.087, 7.166, 12.451]]}}, "structure_relaxed_by_dft": {"cubic_cell_side_angstrom": 13.92, "positions_angstrom": {"In": [[2.279, 12.419, 9.582], [8.687, 8.298, 10.76], [7.336, 8.387, 7.085], [12.569, 12.434, 8.749], [4.844, 9.682, 9.476], [1.333, 9.754, 6.523], [11.346, 11.464, 5.624], [5.698, 0.592, 10.387], [13.848, 11.473, 2.908], [6.212, 5.661, 9.142], [8.806, 11.605, 8.861], [0.912, 13.462, 5.683]], "S": [[6.711, 10.761, 7.793], [4.827, 0.074, 3.351], [3.752, 5.213, 13.168], [2.841, 9.118, 11.205], [7.022, 13.709, 6.167], [10.453, 13.025, 7.549], [12.811, 12.721, 11.185], [13.088, 8.734, 0.097], [12.728, 4.794, 10.618], [9.788, 7.264, 12.784], [10.723, 1.141, 12.389], [12.941, 10.362, 7.394], [9.66, 9.364, 6.015], [7.843, 2.506, 7.703], [8.553, 6.852, 8.669], [2.34, 3.905, 2.72], [1.886, 5.731, 8.221], [2.045, 5.962, 1.924], [12.676, 13.36, 4.516], [8.099, 13.844, 10.09], [11.338, 4.911, 3.201], [5.013, 7.566, 7.975], [6.541, 9.435, 11.38], [4.981, 13.448, 0.091], [10.827, 2.678, 8.961], [12.367, 7.328, 1.321], [3.126, 2.267, 11.96], [11.957, 12.736, 1.685], [3.205, 10.837, 7.826], [6.238, 3.179, 2.537], [8.584, 5.118, 1.402], [5.175, 2.299, 12.089], [1.893, 11.466, 4.644], [12.434, 9.582, 4.056], [6.081, 13.444, 1.753], [2.138, 2.656, 1.19], [1.229, 10.374, 10.942], [9.346, 11.83, 3.988], [10.226, 10.18, 10.202], [0.631, 13.857, 8.09], [5.474, 4.214, 4.149], [4.515, 12.253, 10.919], [10.299, 3.377, 3.805], [11.272, 11.886, 13.893], [1.898, 7.918, 4.893], [6.635, 5.797, 11.638], [8.806, 9.895, 4.217], [2.511, 3.125, 10.246], [6.668, 4.478, 1.026], [4.597, 8.672, 2.247], [1.885, 5.757, 13.877], [4.246, 4.15, 7.383], [10.78, 4.34, 10.246], [9.841, 0.574, 4.649], [2.018, 1.759, 5.102], [10.379, 10.139, 0.514], [4.178, 0.507, 8.41], [8.338, 10.321, 0.596], [1.599, 13.22, 1.532], [7.214, 3.278, 9.438], [7.825, 1.067, 4.85], [3.921, 10.62, 1.997], [13.332, 3.386, 11.999], [7.409, 7.283, 4.767], [9.82, 3.247, 7.321]], "Te": [[10.699, 8.209, 2.967], [1.109, 11.811, 13.335], [12.288, 6.106, 6.656], [2.763, 5.625, 10.556], [8.327, 7.7, 0.697], [1.31, 9.469, 1.215], [0.174, 7.4, 8.343], [9.756, 3.141, 13.641], [0.049, 1.226, 1.24], [8.938, 13.506, 12.37], [12.397, 4.062, 0.198], [4.271, 8.117, 4.603], [5.187, 12.361, 5.034], [7.364, 5.001, 5.479], [0.04, 5.258, 4.579], [0.873, 0.213, 11.478], [4.253, 11.127, 13.345], [4.666, 2.06, 6.619], [0.375, 3.077, 6.238], [9.954, 1.429, 2.283], [5.133, 7.409, 12.49]]}}, "run_times": ["melt and quench on a learned NEP in LAMMPS, and an anneal on PET-MAD-S 1.6, 6 runs (98 to 102 atoms): 1,458 to 1,749 s each on 4 vCPUs (AMD EPYC).", "r²SCAN+rVV10 relaxation in VASP, 6 runs (98 to 102 atoms): 968 to 3,314 s each on 16 vCPUs (AMD EPYC).", "r²SCAN response to a field in VASP, with no result, 3 runs: 81 to 160 s each on 16 vCPUs (AMD EPYC).", "r²SCAN+rVV10 elastic constants in VASP, 6 runs (98 to 102 atoms): 1,219 to 2,164 s each on 16 vCPUs (AMD EPYC).", "HSE06 levels in VASP, 4 runs (98 to 102 atoms): 194 to 1,051 s each on 16 vCPUs (AMD EPYC).", "r²SCAN optical spectrum in VASP, 4 runs (98 to 102 atoms): 483 to 904 s each on 16 vCPUs (AMD EPYC).", "r²SCAN response to a field in VASP (102 atoms): 3,766 s on 16 vCPUs (AMD EPYC).", "r²SCAN+rVV10 force constants in VASP (102 atoms): 771 s on 16 vCPUs (AMD EPYC)."]}